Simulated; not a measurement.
{"formula": "Mg5IrAu", "space_group": "P4/mmm", "property": "electric field gradients and quadrupole couplings", "method": {"name": "r²SCAN", "program": "dft", "known_error": "These runs use's own PAW data, which differ from the ground state's."}, "notes": ["The gradients are for atoms at rest. Vzz is the tensor's principal value of largest size. A coupling is the size of eQVzz/h, for the isotope's tabulated quadrupole moment Q (Stone, IAEA, INDC(NDS)-0833, 2021). A site's number counts its element's sites in the structure's order.", "Spin–orbit coupling is left out, which can move the gradients at and beside Ir and Au. In our tests it moved some heavy elements' by next to nothing, and Bi's in Bi₂Se₃ by over half."], "caution": "Some of these results are doubtful; see the notes after them.", "structure": {"cell": {"a": 4.555, "c": 6.444}, "sites": [["Mg", "1a", 0, 0, 0], ["Mg", "4i", 0, 0.5, 0.2819], ["Ir", "1b", 0, 0, 0.5], ["Au", "1c", 0.5, 0.5, 0]], "relaxed_in": "r²SCAN", "starting_structure": "a calculated one from the Alexandria database"}, "values": {"sites": {"Mg1": {"Vzz_1e21_V_per_m2": -1.27, "asymmetry": 0.0, "isotope": "25Mg", "quadrupole_coupling_size_MHz": 6.12, "highest_NQR_line_MHz": 1.84}, "Mg2": {"Vzz_1e21_V_per_m2": -1.78, "asymmetry": 0.99, "isotope": "25Mg", "quadrupole_coupling_size_MHz": 8.57, "highest_NQR_line_MHz": 2.27}, "Ir": {"Vzz_1e21_V_per_m2": -2.22, "asymmetry": 0.0, "isotope": "191Ir", "quadrupole_coupling_size_MHz": 43.9, "highest_NQR_line_MHz": 21.9}, "Au": {"Vzz_1e21_V_per_m2": 20.3, "asymmetry": 0.0, "Vzz_axis": "along c", "isotope": "197Au", "quadrupole_coupling_size_MHz": 268, "highest_NQR_line_MHz": 134}}}, "ground_state": {"method": "r²SCAN", "program": "dft", "energy_above_hull_meV_per_atom": 51, "magnetic_order": "none"}, "notes_on_the_results": {"notes": ["By Löwdin's projections in the DFT code, Au's d orbitals hold 9.84 electrons, and dxy + dx²−y² − (dxz + dyz)/2 − dz² is −0.02, with z along the axis of Vzz. These counts move charge from anions to cations, so they compare only between sites with like neighbours, and to about 0.03 electron. A positive imbalance makes Vzz more positive, but uneven p orbitals, which aren't counted, often outweigh it.", "The gradient at Au is less sure than the known error says. Those of linear gold(I) were 11 to 38% too small, and those of square-planar gold(III) up to 1.9 mm/s off, most of all where the measured one is near zero.", "The gradient at Ir is less sure than the known error says.", "At Mg1, Mg2 and Ir, a coarser mesh of k-points may change the gradient by up to a quarter, or by 0.04 × 10²¹ V/m² where it is small.", "Where the asymmetry is near 1, Vzz's sign and axis say little."]}, "run_times": {"this_property": ["r²SCAN single point with electric field gradients (7 atoms, 2,916 k-points): 70 s on 4 vCPUs (Intel Xeon).", "r²SCAN single point with electric field gradients on a coarser k-mesh as a check (7 atoms, 1,372 k-points): 39 s on 4 vCPUs (Intel Xeon).", "r²SCAN single point (7 atoms, 640 k-points): 14 s on 4 vCPUs (AMD EPYC).", "Together these used 8.2 vCPU-minutes."]}}